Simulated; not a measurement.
{"formula": "TmCrB4", "space_group": "Pbam", "property": "band gap", "method": {"name": "HSE06, without phonons or spin–orbit coupling", "program": "our DFT code", "known_error": "In our tests HSE06 closed several narrow gaps, of up to 0.3 eV, and an optical one of 0.75 eV. A zero can also be false where the real crystal has a lower symmetry."}, "notes": ["The remaining notes are on the crystal's structure and ground state.", "Tm is calculated as trivalent, with its 4f electrons held in the core, so their moment and levels are left out. Its PAW file is pslibrary's, regenerated with an added f projector that was set by agreement with VASP.", "r²SCAN can give a metal moments that are too large, or that the real one lacks, and can choose the wrong order."], "values": {"band_gap_eV": 0.0}, "structure": {"cell": {"a": 5.893, "b": 11.392, "c": 3.412}, "sites": [["Tm", "4g", 0.1246, 0.1511, 0], ["Cr", "4g", 0.1269, 0.4171, 0], ["B", "4h", 0.0247, 0.692, 0.5], ["B", "4h", 0.1138, 0.5471, 0.5], ["B", "4h", 0.1363, 0.968, 0.5], ["B", "4h", 0.216, 0.815, 0.5]], "relaxed_in": "r²SCAN", "starting_structure": "a calculated one from the Materials Project"}, "ground_state": {"method": "r²SCAN", "program": "our DFT code", "energy_above_hull_meV_per_atom": 0, "band_gap_eV": 0.0, "magnetic_order_without_4f_moments": "antiferromagnetic"}, "notes_on_the_results": {"notes": ["The valence and conduction bands overlap, by at least 0.28 eV."]}, "run_times": {"this_property": ["Our DFT code, HSE06 single point with band energies (24 atoms, 64 k-points, bands at 5 k-points, spin-polarised): 12 min on 16 vCPUs (AMD EPYC).", "Our DFT code, HSE06 single point (24 atoms, 64 k-points, spin-polarised): 4.8 min on 16 vCPUs (AMD EPYC).", "Together these used 4.6 vCPU-hours."]}}